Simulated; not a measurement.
{"formula": "MgAuGa", "space_group": "P-62m", "property": "optical response and colour of a metal", "method": {"name": "r²SCAN", "program": "dft", "known_error": "In our tests on 21 metals, its reflectance near 633 nm missed the measured one by 4 percentage points in the median, but by 19 to 28 in copper, TiN and AuAl₂, and in an earlier test by 38 in VN."}, "notes": ["The spectrum is that of independent particles, without local fields or spin–orbit coupling. The free electrons' damping isn't calculated, but taken as 0.1 eV. The transitions between bands are smeared by 0.1 eV, and their lifetimes, which would smooth peaks and dips, are left out.", "A reflectance is a flat surface's at normal incidence, and the colour is that of its mirror reflection in daylight. They and ε are means over polarisations. The film is free-standing and has that mean ε, and the sunlight is AM1.5G. The sphere is far smaller than the wavelength, and a value for a range is a mean over photon energy. The dip is the lowest clear local minimum from 390 to 750 nm, and its place is only rough.", "r²SCAN puts the filled d bands of Au too high, so any transitions from them begin too low, in a true metal by some tenths of an eV.", "The lowest plasmon is taken as the first energy at which ε₁ rises through zero with an ε₂ under 2, or under 5 if that zero is sharp. The strongest peak of energy loss can lie far higher. Over 8 eV ε₁ often grazes zero, so the plasmon can be many eV wide, and another zero could have counted. Its energy hasn't been tested against measurement."], "values": {"unscreened_plasma_energy_of_free_electrons_eV": 5.9, "least_unscreened_plasma_energy_over_polarisations_eV": 5.61, "polarisation_of_plasmon_and_onset": "along c", "lowest_plasmon_eV": 11.12, "interband_onset_eV": null, "reflectance_percent": {"450 nm": 63, "550 nm": 63, "633 nm": 66, "650 nm": 68}, "permittivity_at_633_nm": {"ε1": -13, "ε2": 19}, "dip_in_reflectance": {"wavelength_nm": 500, "reflectance_percent": 61}, "interband_ε2": {"0.5 eV": 103, "0.75 eV": 77, "1 eV": 46, "1.25 eV": 38, "1.5 eV": 25, "2 eV": 18, "3 eV": 16, "5 eV": 3.7}, "plasmonic_quality_−ε1/ε2_at_633_nm": 0.69, "colour_CIELAB": {"L*": 84, "a*": 2, "b*": 1, "C*": 3}, "sunlight_absorbed_by_an_opaque_piece_percent": 28, "daylight_through_a_10_nm_film_percent": 23, "width_of_hyperbolic_range_eV": 0.0, "absorption_of_a_small_sphere_in_water_um2_per_um3": {"400 to 700 nm": 14, "700 to 1350 nm": 3.2}, "mean_interband_ε2_from_800_to_2500_nm": 55}, "structure": {"cell": {"a": 7.351, "c": 3.4}, "sites": [["Mg", "3f", 0.3829, 0, 0], ["Au", "1a", 0, 0, 0], ["Au", "2d", "1/3", "2/3", 0.5], ["Ga", "3g", 0.7182, 0, 0.5]], "relaxed_in": "r²SCAN", "starting_structure": "a measured one from the Crystallography Open Database"}, "ground_state": {"method": "r²SCAN", "program": "dft", "energy_above_hull_meV_per_atom": 0, "magnetic_order": "none"}, "notes_on_the_results": {"notes": ["The free electrons' plasma energy is 5.90 eV (5.6 across c and 6.4 along c). The plasmon is given for light polarised along c, where the crystal conducts best. With the transitions between bands, the lowest plasmon lies at 11.12 eV, where that polarisation's ε₁ rises through zero and ε₂, with the free electrons' part, is 1.4.", "For light polarised along c, the ε₂ of the transitions between bands is already over 1 at 0.3 eV, the lowest energy that is looked at, so no onset is given. A clear window, in which it stays under 1 just above the plasmon, is looked for only where the plasmon lies under 5 eV.", "At 633 nm, by axis, ε is −7.4 + 14i across c and −24 + 28i along c. Depending on the polarisation, it reflects 61% across c and 76% along c, a contrast of 16 points by the unrounded values.", "The absorption of a small sphere of it in water has no strong, clear peak between 0.5 and 5 eV, but rises to 142 μm² per μm³ by 5 eV. The sphere's plasmon needs ε₁ near −3.5 and a small ε₂."]}, "run_times": {"this_property": ["r²SCAN single point with independent-particle optics (9 atoms, 468 k-points, 48 empty bands): 20 min on 4 vCPUs (AMD EPYC)."]}}